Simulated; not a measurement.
{"formula": "Ba3ThSe7", "space_group": "Imm2", "property": "orbital make-up of the electronic states", "method": {"name": "r²SCAN+rVV10, with Löwdin's projections of the states", "program": "our DFT code", "known_error": "In our tests on 61 crystals, our DFT code and VASP agreed within 0.05 eV on a centre and 1 point on a share nine times in ten, but another choice of orbitals often changes a share by 10 to 60% of itself, and typically moves a centre by 0.1 eV, or by 0.3 for an early metal's d and 0.7 for a metal's p."}, "notes": ["Our DFT code projects the states on free atoms' orbitals, made orthogonal by Löwdin's method, and our own script averages over energy, so counts and shares are approximate.", "A shell's centre is the mean energy of the middle 80% of its filled states, over all its element's atoms, and its marks are the means around their 10% and 90% points. Its count includes its share of the bonds, so a formally empty shell has one too.", "Energies are from the valence-band top, and states are counted down to −12 eV, or −17 for Ba 5p, Th 6d and Se 4p. A shell may have gaps between its marks, so its centre is a mean and needn't be a level. Weight in a distant band can pull a mark far out, and the centre too.", "The shares of the highest filled and the lowest empty state are means over any states that are degenerate with them. Those within 0.3 eV can differ, since a flatter band nearby can outweigh that state.", "In reality the 5f states of Th are much changed by spin–orbit coupling and by correlation, which are left out, so their figures are only a rough guide.", "The rest of the states lies in shells that aren't named, such as most elements' outer s, or in no orbital, as between the atoms. Most metals' empty p shells aren't projected on, so their neighbours' counts and shares take in part of that weight.", "The empty d shell of Ba is projected on for the shares, and not for the counts.", "The d shells of Ba and Th are wide enough to take in part of the neighbours' states, so their weight in the filled states can be too high.", "The f shell of Th is empty in the free atom, so its count is mixed in from other states, and its weight in the filled states depends much on the projection.", "These states are calculated without spin–orbit coupling, which would split Ba 5p, Se 4p, Th 5f and Th 6d.", "The remaining notes are on the crystal's structure and ground state.", "The gap in r²SCAN+rVV10 is typically 20 to 30% too narrow, by our tests."], "structure": {"cell": {"a": 5.825, "b": 12.484, "c": 9.534}, "sites": [["Ba", "2a", 0, 0, 0], ["Ba", "4d", 0, 0.2605, 0.2917], ["Th", "2b", 0, 0.5, 0.9072], ["Se", "2a", 0, 0, 0.3493], ["Se", "4c", 0.2955, 0, 0.699], ["Se", "4d", 0, 0.2664, 0.9479], ["Se", "4d", 0, 0.4046, 0.6113]], "relaxed_in": "r²SCAN+rVV10", "starting_structure": "a calculated one from the Materials Project"}, "values": {"filled_shells": {"Ba 5p": {"electrons_per_atom": 6.0, "centre_eV": -12.24, "lower_mark_eV": -12.7, "upper_mark_eV": -11.3}, "Th 6d": {"electrons_per_atom": 2.4, "centre_eV": null, "lower_mark_eV": null, "upper_mark_eV": -1.1}, "Th 5f": {"electrons_per_atom": 0.7, "centre_eV": -1.0, "lower_mark_eV": -3.9, "upper_mark_eV": -0.3}, "Se 4p": {"electrons_per_atom": 4.8, "centre_eV": -1.75, "lower_mark_eV": -3.9, "upper_mark_eV": -0.3}}, "shares_within_0.3_eV_of_the_valence_band_top_percent": {"Se 4p": 88, "Ba 5d": 7, "Th 5f": 2, "Th 6d": 1, "the rest": 2}, "shares_within_0.3_eV_of_the_conduction_band_bottom_percent": {"Se 4p": 81, "Ba 5d": 7, "Th 6d": 1, "the rest": 11}, "shares_of_the_highest_filled_state_percent": {"Se 4p": 89, "Th 5f": 5, "Ba 5d": 3, "Th 6d": 1, "the rest": 2}, "shares_of_the_lowest_empty_state_percent": {"Se 4p": 77, "Ba 5d": 11, "Th 6d": 1, "the rest": 11}}, "ground_state": {"method": "r²SCAN+rVV10", "program": "our DFT code", "energy_above_hull_meV_per_atom": 0, "magnetic_order": "none"}, "notes_on_the_results": {"notes": ["Part of Th 6d lies far down, among the s bands, which pull its lower mark down to −11.7 eV, and can pull its centre too, which comes out at −3.28 eV, so neither is given as a value.", "The highest energy at which Ba 5p holds most of the states is −11.81 eV, and the next band begins 0.40 eV above that."]}, "run_times": {"this_property": ["Our DFT code, r²SCAN+rVV10 single point with density of states, 2 runs (11 atoms, 5×5×5 k-mesh, 11×11×11 k-mesh for the density of states): 88 to 99 s each on 16 vCPUs (AMD EPYC).", "Of these, the runs added for the analysis of the shells (methods run: r²SCAN+rVV10) used 23 vCPU-minutes.", "Of these, the runs added for the analysis of the band edges (methods run: r²SCAN+rVV10) used 26 vCPU-minutes.", "A calculation may also rest on runs that weren't added for it."]}}